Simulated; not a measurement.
{"series": "Ions by the loss of Cl from SbOClₙ, in the gas", "what_changes": "the number of Cl ligands, n", "about": "These values are gathered from the members' own records, and the series may have further members that aren't given here. A pair of members is compared in the methods that have both. The methods disagree on it if two put it in opposite orders, each by more than any stated margin, and it's otherwise too close to tell if one is within that margin. Signs are counted likewise. A percentage is null where the mean size is within the margin. Agreement between methods doesn't show that they're right.", "quantities": [{"quantity": "the threshold at 0 K of dissociative attachment, with the electron on what is lost, in eV", "methods_and_checks": ["A threshold is the least energy that an electron has to bring for the parts at rest, with no barrier or resonance calculated, and a negative one means that the step gives out energy. Single points in PySCF, in a triple-zeta basis with diffuse functions (quadruple zeta for CCSD(T)), on ωB97X-D3(BJ) structures, with a shared spin–orbit shift and, unless the value is vertical, zero-point energy. A member may never have been made. Each ion has the lowest form that any start reached. Other isomers weren't searched for, and may lie lower. Thresholds of attachment aren't checked against measurements."], "members": [{"member": "e⁻ + SbOCl → SbO + Cl⁻", "ωB97M-V": -0.19, "PBE0-D3(BJ)": -0.08, "r²SCAN-D4": -0.08, "B2GP-PLYP-D3(BJ)": -0.17, "CCSD(T)": -0.15}, {"member": "e⁻ + SbOCl2 → SbOCl + Cl⁻", "ωB97M-V": -1.76, "PBE0-D3(BJ)": -1.61, "r²SCAN-D4": -1.68, "B2GP-PLYP-D3(BJ)": -2.02, "CCSD(T)": -1.98}, {"member": "e⁻ + SbOCl3 → SbOCl2 + Cl⁻", "ωB97M-V": -1.01, "PBE0-D3(BJ)": -0.94, "r²SCAN-D4": -0.94, "B2GP-PLYP-D3(BJ)": -0.76, "CCSD(T)": -0.67}], "agreement": {"margin": 0.05, "all methods": {"on_each_member's_sign": {"agree": 3, "disagree": 0}, "on_each_pair's_order": {"agree": 3, "disagree": 0}}, "PBE0-D3(BJ) against ωB97M-V": {"on_each_member's_sign": {"agree": 3, "disagree": 0}, "on_each_pair's_order": {"agree": 3, "disagree": 0}, "mean_difference": 0.11, "mean_absolute_difference_as_percent_of_the_mean_size": 11.1, "mean_absolute_difference_in_changes_between_members_as_percent_of_their_mean_size": 5.1}, "r²SCAN-D4 against ωB97M-V": {"on_each_member's_sign": {"agree": 3, "disagree": 0}, "on_each_pair's_order": {"agree": 3, "disagree": 0}, "mean_difference": 0.0867, "mean_absolute_difference_as_percent_of_the_mean_size": 8.8, "mean_absolute_difference_in_changes_between_members_as_percent_of_their_mean_size": 2.5}, "B2GP-PLYP-D3(BJ) against ωB97M-V": {"on_each_member's_sign": {"agree": 3, "disagree": 0}, "on_each_pair's_order": {"agree": 3, "disagree": 0}, "mean_difference": 0.00333, "mean_absolute_difference_as_percent_of_the_mean_size": 17.9, "mean_absolute_difference_in_changes_between_members_as_percent_of_their_mean_size": 32.5}, "CCSD(T) against ωB97M-V": {"on_each_member's_sign": {"agree": 3, "disagree": 0}, "on_each_pair's_order": {"agree": 3, "disagree": 0}, "mean_difference": 0.0533, "mean_absolute_difference_as_percent_of_the_mean_size": 20.3, "mean_absolute_difference_in_changes_between_members_as_percent_of_their_mean_size": 35.7}}}, {"quantity": "the threshold at 0 K of dissociative ionisation, in eV", "methods_and_checks": ["A threshold is the least energy that an electron has to bring for the parts at rest, with no barrier or resonance calculated, and a negative one means that the step gives out energy. Single points in PySCF, in a triple-zeta basis with diffuse functions (quadruple zeta for CCSD(T)), on ωB97X-D3(BJ) structures, with a shared spin–orbit shift and, unless the value is vertical, zero-point energy. A member may never have been made. Each ion has the lowest form that any start reached. Other isomers weren't searched for, and may lie lower. The check that follows covers only the members that are marked as within it. On 16 measured thresholds of dissociative ionisation (of halomethanes, three hydrides and three carbonyls), ωB97M-V is off by a mean of 0.25 eV (2.1%), which passes the limit of 3% that was set beforehand, as do its trends."], "members": [{"member": "e⁻ + SbOCl → SbO⁺ + Cl + 2 e⁻", "ωB97M-V": 11.53, "PBE0-D3(BJ)": 11.63, "r²SCAN-D4": 11.7, "B2GP-PLYP-D3(BJ)": 11.31, "CCSD(T)": 11.36}, {"member": "e⁻ + SbOCl2 → SbOCl⁺ + Cl + 2 e⁻", "ωB97M-V": 11.71, "PBE0-D3(BJ)": 11.74, "r²SCAN-D4": 11.77, "B2GP-PLYP-D3(BJ)": 11.62, "CCSD(T)": 11.66}, {"member": "e⁻ + SbOCl3 → SbOCl2⁺ (rearranged) + Cl + 2 e⁻", "note": "SbOCl2⁺ has 1 new O–Cl contact at a bonding distance (1.70 Å). So this value isn't comparable with an intact ion's.", "ωB97M-V": 11.85, "PBE0-D3(BJ)": 11.91, "r²SCAN-D4": 12.03, "B2GP-PLYP-D3(BJ)": 12.02, "CCSD(T)": 12.14}], "agreement": {"margin": 0.05, "all methods": {"on_each_member's_sign": {"agree": 3, "disagree": 0}, "on_each_pair's_order": {"agree": 3, "disagree": 0}}, "PBE0-D3(BJ) against ωB97M-V": {"on_each_member's_sign": {"agree": 3, "disagree": 0}, "on_each_pair's_order": {"agree": 3, "disagree": 0}, "mean_difference": 0.0633, "mean_absolute_difference_as_percent_of_the_mean_size": 0.5, "mean_absolute_difference_in_changes_between_members_as_percent_of_their_mean_size": 21.9}, "r²SCAN-D4 against ωB97M-V": {"on_each_member's_sign": {"agree": 3, "disagree": 0}, "on_each_pair's_order": {"agree": 3, "disagree": 0}, "mean_difference": 0.137, "mean_absolute_difference_as_percent_of_the_mean_size": 1.2, "mean_absolute_difference_in_changes_between_members_as_percent_of_their_mean_size": 37.5}, "B2GP-PLYP-D3(BJ) against ωB97M-V": {"on_each_member's_sign": {"agree": 3, "disagree": 0}, "on_each_pair's_order": {"agree": 3, "disagree": 0}, "mean_difference": -0.0467, "mean_absolute_difference_as_percent_of_the_mean_size": 1.4, "mean_absolute_difference_in_changes_between_members_as_percent_of_their_mean_size": 121.9}, "CCSD(T) against ωB97M-V": {"on_each_member's_sign": {"agree": 3, "disagree": 0}, "on_each_pair's_order": {"agree": 3, "disagree": 0}, "mean_difference": 0.0233, "mean_absolute_difference_as_percent_of_the_mean_size": 1.5, "mean_absolute_difference_in_changes_between_members_as_percent_of_their_mean_size": 143.8}}}, {"quantity": "the threshold at 0 K of dissociative attachment, with the electron on what remains, in eV", "methods_and_checks": ["A threshold is the least energy that an electron has to bring for the parts at rest, with no barrier or resonance calculated, and a negative one means that the step gives out energy. Single points in PySCF, in a triple-zeta basis with diffuse functions (quadruple zeta for CCSD(T)), on ωB97X-D3(BJ) structures, with a shared spin–orbit shift and, unless the value is vertical, zero-point energy. A member may never have been made. Each ion has the lowest form that any start reached. Other isomers weren't searched for, and may lie lower. Thresholds of attachment aren't checked against measurements."], "members": [{"member": "e⁻ + SbOCl → SbO⁻ + Cl", "ωB97M-V": 1.88, "PBE0-D3(BJ)": 1.83, "r²SCAN-D4": 1.84, "B2GP-PLYP-D3(BJ)": 1.93, "CCSD(T)": 1.91}, {"member": "e⁻ + SbOCl2 → SbOCl⁻ + Cl", "ωB97M-V": -0.15, "PBE0-D3(BJ)": -0.08, "r²SCAN-D4": -0.1, "B2GP-PLYP-D3(BJ)": -0.37, "CCSD(T)": -0.31}, {"member": "e⁻ + SbOCl3 → SbOCl2⁻ + Cl", "ωB97M-V": -1.45, "PBE0-D3(BJ)": -1.36, "r²SCAN-D4": -1.36, "B2GP-PLYP-D3(BJ)": -1.47, "CCSD(T)": -1.33}], "agreement": {"margin": 0.05, "all methods": {"on_each_member's_sign": {"agree": 3, "disagree": 0}, "on_each_pair's_order": {"agree": 3, "disagree": 0}}, "PBE0-D3(BJ) against ωB97M-V": {"on_each_member's_sign": {"agree": 3, "disagree": 0}, "on_each_pair's_order": {"agree": 3, "disagree": 0}, "mean_difference": 0.0367, "mean_absolute_difference_as_percent_of_the_mean_size": 6.0, "mean_absolute_difference_in_changes_between_members_as_percent_of_their_mean_size": 4.2}, "r²SCAN-D4 against ωB97M-V": {"on_each_member's_sign": {"agree": 3, "disagree": 0}, "on_each_pair's_order": {"agree": 3, "disagree": 0}, "mean_difference": 0.0333, "mean_absolute_difference_as_percent_of_the_mean_size": 5.2, "mean_absolute_difference_in_changes_between_members_as_percent_of_their_mean_size": 3.9}, "B2GP-PLYP-D3(BJ) against ωB97M-V": {"on_each_member's_sign": {"agree": 3, "disagree": 0}, "on_each_pair's_order": {"agree": 3, "disagree": 0}, "mean_difference": -0.0633, "mean_absolute_difference_as_percent_of_the_mean_size": 8.3, "mean_absolute_difference_in_changes_between_members_as_percent_of_their_mean_size": 8.1}, "CCSD(T) against ωB97M-V": {"on_each_member's_sign": {"agree": 3, "disagree": 0}, "on_each_pair's_order": {"agree": 3, "disagree": 0}, "mean_difference": -0.00333, "mean_absolute_difference_as_percent_of_the_mean_size": 8.9, "mean_absolute_difference_in_changes_between_members_as_percent_of_their_mean_size": 8.4}}}]}